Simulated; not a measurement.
{"material": "amorphous SiO₂/largely crystalline HfO₂ with an oxide layer of Ho, at 3.6×10¹⁴ cations/cm²", "family": "thinner and thicker dipole layers between amorphous silica and largely crystalline hafnia", "design": {"dopant": "Ho", "codopant": null, "share": 50, "cations": 4}, "added_cations_1e14_per_cm2": {"Ho": 3.63}, "method": "Learned potentials made this structure. NEP89 quenched the two films, and PET-MAD relaxed them, and then, with every mass set to 25 u, melted the middle of the stack at 5000 K, held it at 3200 K for 4.5 ps, cooled it to 1400 K in 9 ps and then to 100 K, and relaxed it. r²SCAN in our DFT code at 500 eV (PAW, Γ point, dipole correction) then relaxed it for up to 12 steps, towards 0.12 eV/Å. Atoms tagged 0 stayed where the potentials put them, and those tagged 2 moved as one body. The undoped stacks' and crystalline oxides' values were calculated beforehand in our DFT code, with the same PAW files. A threshold shift is the vacuum step of a blank, which is the same stack with a layer of HfO₂, less this stack's. The learned potential is poor for open 4f shells, so it melted Y in place of Ho, and only the DFT relaxation tells the two apart. There Ho is trivalent, with its 4f electrons held in the core, so their levels are left out of the gap. The blank's layer has as many cations as this one. What HSE06 adds to the blank is taken from a blank with eight. No cell was tested for whether bonds still join the silica to the hafnia.", "check_against_measurements": "At this dose the method failed its check. With La, Al and Y, mean shifts from the blank were 0.165 V off, where predicting no shift gives 0.166, though the three came out in the measured order. From the stack with no layer, which wasn't the check's zero, they were 0.05 V off. The measured values were interpolated or scaled from other doses, and the other elements and quantities are unchecked at this one. No measured shift was compared for Ho.", "limits": "There is no silicon channel, gate metal or fixed charge, and the layer was put at the interface by hand. The potentials have no explicit long-range electrostatics. PET-MAD's energies favour large dipoles more than r²SCAN's do, so it probably exaggerates differences between layers. The slab's free faces can set its gap. The melt's height is fixed by an assumed volume for each oxide, which the added thickness mostly repeats.", "note": "This is one small glass. Its step scatters from glass to glass by 0.6 to 1.2 V, depending on the layer, so only the mean of many is a prediction. A state's shares are as our DFT code divides it among the atoms, and another division would give other shares.", "caution": "Some of these results are doubtful; see the notes after them.", "zero_of_the_shifts": "The blank only adds HfO₂ to HfO₂, which should shift nothing, yet its vacuum step lies 0.21 ± 0.05 V from that of the stack with no layer, for an unknown cause. So the zero of these shifts is unsure by about that much, and those from the blank were mostly more negative than the measured ones. This layer's mean shift is negative from the blank and positive from the stack with no layer, so the calculation doesn't show which way it moves a threshold.", "threshold_shift_of_all_cells_V": {"mean": -0.063, "standard_error": 0.062, "cells": 128, "mean_from_the_stack_with_no_layer": 0.15}, "r2SCAN": {"vacuum_step_hafnia_less_silica_eV": -1.928, "slab_gap_eV": 3.592, "highest_filled_state_shares": {"O": 0.95, "Si": 0.04, "Hf": 0.0, "Ho": 0.01}, "lowest_empty_state_shares": {"O": 0.45, "Si": 0.0, "Hf": 0.55, "Ho": 0.0}, "threshold_shift_V": 0.141, "largest_force_left_eV_per_angstrom": 0.092, "dopants": {"Ho": {"effective_coordination_number": 4.96, "oxygen_bond_angstrom": 2.246, "share_of_its_oxygens_on_Si": 0.47, "share_of_its_oxygens_on_Hf": 0.65}}, "Si_O_Si_bridges": 43, "oxygens_on_one_Si": 10, "O_O_bonds": 0}, "structure_from_the_learned_potentials": {"cell_angstrom": [10.5, 10.5, 28.0], "elements": "O O O O O Si Si O Si Si Si Si O O O O O O Si O O O Si O Si Si O Si Si O O O O O O Si O O O O Si O O O O Si Si Si O O O Si Si Si O O O O O O O Si O O O Si O O Si Si O O Hf O O O Hf Hf O O O O Hf O O Hf O O Hf O Hf O O O Hf O O O O O Hf Hf O O O O O O O Hf O O O O O O O Hf Hf Hf Hf O O O O O Hf O O Hf Hf O O Hf Hf O O Hf Hf O Hf Hf O O O Ho O O O Ho Ho O O Ho", "tags": "0001110111010010110000111011001110100011000101001010110000100111100011111221121121211121112222111222211222222112111211222111222222121121121112211111111111", "positions_angstrom": [[0.65, 7.372, 8.774], [7.923, 1.244, 9.003], [8.606, 9.774, 5.99], [9.46, 4.433, 15.63], [2.704, 10.379, 11.21], [7.561, 7.03, 10.157], [7.054, 9.508, 6.433], [6.425, 8.126, 10.532], [8.088, 2.84, 9.403], [5.131, 7.959, 11.48], [3.577, 5.791, 7.365], [3.336, 9.927, 12.596], [9.646, 9.429, 8.298], [1.666, 3.479, 5.438], [9.017, 7.688, 10.289], [0.365, 2.667, 7.536], [3.15, 4.041, 13.13], [3.931, 7.302, 10.57], [6.63, 6.561, 7.168], [2.725, 1.775, 7.06], [2.504, 6.864, 6.766], [7.392, 6.573, 8.613], [2.149, 1.026, 14.811], [0.603, 1.356, 11.471], [4.471, 3.81, 12.161], [6.426, 0.661, 8.74], [5.713, 0.556, 10.182], [6.61, 5.743, 12.719], [10.016, 9.482, 6.73], [9.395, 3.806, 5.665], [9.262, 3.235, 10.379], [7.411, 5.846, 11.287], [4.809, 9.376, 12.188], [0.58, 0.2, 6.547], [7.075, 1.239, 12.494], [1.262, 1.297, 7.549], [8.175, 3.65, 7.978], [7.003, 2.709, 5.739], [6.719, 2.96, 10.377], [4.29, 4.686, 10.825], [0.353, 3.848, 6.389], [1.536, 0.612, 8.978], [5.041, 6.431, 7.457], [4.692, 2.253, 11.878], [3.737, 4.37, 6.619], [1.961, 7.722, 14.392], [5.783, 1.675, 6.048], [3.136, 2.977, 6.054], [7.576, 5.76, 13.992], [4.432, 2.27, 5.321], [3.324, 0.606, 13.737], [7.929, 3.869, 6.392], [3.25, 5.838, 10.339], [1.271, 0.252, 10.551], [6.676, 9.743, 8.006], [6.801, 7.912, 6.263], [5.627, 1.62, 7.683], [6.175, 0.134, 5.606], [5.489, 6.922, 12.687], [0.434, 5.36, 7.006], [0.163, 8.031, 6.313], [10.18, 8.463, 9.489], [0.437, 9.351, 10.581], [5.78, 4.345, 12.959], [2.66, 8.59, 13.25], [0.928, 6.899, 7.219], [2.892, 5.455, 8.796], [7.207, 5.324, 6.281], [6.114, 1.714, 11.268], [1.835, 5.057, 12.85], [1.997, 5.719, 11.377], [2.213, 6.113, 14.094], [10.154, 2.65, 15.938], [1.558, 0.156, 20.666], [10.302, 8.262, 22.676], [10.096, 8.268, 16.921], [7.336, 0.288, 14.346], [3.305, 1.573, 21.149], [0.033, 0.684, 16.799], [10.256, 1.221, 19.129], [6.807, 0.203, 22.621], [1.676, 5.665, 16.963], [10.303, 6.821, 21.152], [5.01, 5.631, 16.34], [0.925, 0.079, 14.389], [8.611, 7.471, 18.292], [5.054, 7.936, 20.862], [6.776, 1.456, 19.027], [1.565, 0.852, 18.282], [4.853, 8.198, 17.66], [5.055, 9.409, 22.251], [8.566, 5.408, 20.667], [3.304, 0.204, 22.622], [8.551, 7.934, 20.865], [4.207, 9.606, 16.287], [8.524, 9.31, 14.026], [0.392, 4.441, 13.057], [6.801, 8.262, 22.679], [5.054, 2.687, 20.859], [6.806, 5.452, 22.621], [5.055, 4.159, 22.25], [1.78, 4.613, 18.631], [8.161, 0.042, 16.23], [10.307, 5.453, 22.626], [3.305, 5.454, 22.624], [3.305, 8.264, 22.677], [8.566, 0.156, 20.667], [1.557, 5.406, 20.667], [10.307, 0.202, 22.624], [9.954, 9.723, 15.397], [1.056, 3.036, 17.701], [8.555, 2.685, 20.864], [3.638, 4.16, 18.189], [7.726, 9.334, 18.449], [0.364, 7.918, 14.449], [1.554, 7.934, 20.866], [8.055, 6.382, 16.797], [1.523, 7.632, 17.763], [3.303, 6.824, 21.151], [6.802, 6.823, 21.152], [1.555, 9.409, 22.252], [2.598, 8.125, 15.858], [9.081, 1.772, 14.411], [3.287, 1.684, 19.027], [5.059, 0.16, 20.666], [10.306, 3.012, 22.674], [8.555, 9.408, 22.251], [6.803, 3.013, 22.675], [1.557, 2.684, 20.862], [1.557, 4.158, 22.251], [8.53, 0.845, 18.108], [3.307, 3.012, 22.676], [5.61, 9.984, 15.005], [5.01, 5.939, 18.292], [6.804, 1.575, 21.151], [10.462, 6.812, 18.975], [6.204, 4.238, 18.323], [8.558, 4.158, 22.251], [5.797, 9.362, 18.957], [3.072, 6.63, 18.974], [5.077, 2.456, 18.214], [10.306, 1.571, 21.15], [5.056, 5.409, 20.665], [6.674, 7.054, 19.069], [5.1, 2.856, 16.274], [9.761, 2.65, 12.332], [5.067, 0.226, 17.716], [2.78, 0.619, 16.284], [8.447, 2.588, 17.124], [9.345, 6.394, 14.954], [3.41, 4.298, 15.762], [1.672, 2.571, 15.007], [2.102, 9.427, 18.211], [7.125, 4.333, 16.331]]}, "structure_after_r2SCAN": {"cell_angstrom": [10.5, 10.5, 28.0], "elements": "O O O O O Si Si O Si Si Si Si O O O O O O Si O O O Si O Si Si O Si Si O O O O O O Si O O O O Si O O O O Si Si Si O O O Si Si Si O O O O O O O Si O O O Si O O Si Si O O Hf O O O Hf Hf O O O O Hf O O Hf O O Hf O Hf O O O Hf O O O O O Hf Hf O O O O O O O Hf O O O O O O O Hf Hf Hf Hf O O O O O Hf O O Hf Hf O O Hf Hf O O Hf Hf O Hf Hf O O O Ho O O O Ho Ho O O Ho", "tags": "0001110111010010110000111011001110100011000101001010110000100111100011111221121121211121112222111222211222222112111211222111222222121121121112211111111111", "positions_angstrom": [[0.65, 7.372, 8.774], [7.923, 1.244, 9.003], [8.606, 9.774, 5.99], [9.384, 4.426, 15.348], [2.739, 10.414, 11.136], [7.585, 7.034, 10.144], [7.054, 9.508, 6.433], [6.478, 8.156, 10.515], [8.064, 2.845, 9.383], [5.151, 7.993, 11.404], [3.577, 5.791, 7.365], [3.377, 9.938, 12.5], [9.646, 9.429, 8.298], [1.666, 3.479, 5.438], [9.044, 7.672, 10.296], [0.365, 2.667, 7.536], [3.123, 4.081, 13.033], [3.952, 7.382, 10.468], [6.63, 6.561, 7.168], [2.725, 1.775, 7.06], [2.504, 6.864, 6.766], [7.392, 6.573, 8.613], [2.118, 1.048, 14.634], [0.646, 1.387, 11.448], [4.464, 3.864, 12.098], [6.426, 0.661, 8.74], [5.682, 0.574, 10.159], [6.567, 5.777, 12.679], [10.016, 9.482, 6.73], [9.395, 3.806, 5.665], [9.219, 3.239, 10.374], [7.394, 5.85, 11.268], [4.855, 9.416, 12.105], [0.58, 0.2, 6.547], [7.029, 1.334, 12.414], [1.262, 1.297, 7.549], [8.175, 3.65, 7.978], [7.003, 2.709, 5.739], [6.66, 3.001, 10.284], [4.338, 4.791, 10.8], [0.353, 3.848, 6.389], [1.536, 0.612, 8.978], [5.041, 6.431, 7.457], [4.641, 2.312, 11.79], [3.737, 4.37, 6.619], [1.915, 7.75, 14.201], [5.783, 1.675, 6.048], [3.136, 2.977, 6.054], [7.504, 5.826, 13.966], [4.432, 2.27, 5.321], [3.376, 0.589, 13.671], [7.929, 3.869, 6.392], [3.276, 5.912, 10.295], [1.278, 0.26, 10.537], [6.676, 9.743, 8.006], [6.801, 7.912, 6.263], [5.627, 1.62, 7.683], [6.175, 0.134, 5.606], [5.435, 6.94, 12.619], [0.434, 5.36, 7.006], [0.163, 8.031, 6.313], [10.192, 8.469, 9.49], [0.443, 9.362, 10.587], [5.756, 4.366, 12.948], [2.698, 8.578, 13.088], [0.928, 6.899, 7.219], [2.892, 5.455, 8.796], [7.207, 5.324, 6.281], [6.064, 1.773, 11.192], [1.816, 5.101, 12.735], [2.005, 5.804, 11.299], [2.207, 6.139, 13.979], [10.117, 2.68, 15.748], [1.494, 0.194, 20.395], [10.238, 8.3, 22.405], [9.999, 8.261, 16.633], [7.262, 0.233, 14.152], [3.241, 1.611, 20.879], [-0.046, 0.681, 16.578], [10.191, 1.285, 18.871], [6.742, 0.241, 22.35], [1.593, 5.685, 16.714], [10.239, 6.859, 20.882], [4.954, 5.685, 16.076], [0.966, 0.037, 14.177], [8.542, 7.507, 18.06], [4.99, 7.974, 20.592], [6.701, 1.469, 18.764], [1.506, 0.869, 18.049], [4.785, 8.254, 17.427], [4.99, 9.447, 21.98], [8.501, 5.446, 20.396], [3.24, 0.242, 22.351], [8.487, 7.972, 20.594], [4.126, 9.63, 16.047], [8.46, 9.274, 13.802], [0.378, 4.492, 12.928], [6.736, 8.3, 22.408], [4.99, 2.725, 20.588], [6.742, 5.49, 22.351], [4.991, 4.197, 21.979], [1.73, 4.637, 18.373], [8.085, 0.065, 15.997], [10.243, 5.491, 22.355], [3.241, 5.492, 22.353], [3.241, 8.302, 22.406], [8.502, 0.194, 20.396], [1.493, 5.444, 20.396], [10.243, 0.24, 22.353], [9.911, 9.767, 15.116], [0.998, 3.064, 17.448], [8.491, 2.723, 20.593], [3.582, 4.19, 17.888], [7.664, 9.369, 18.193], [0.324, 7.93, 14.194], [1.49, 7.972, 20.595], [8.024, 6.332, 16.632], [1.443, 7.656, 17.524], [3.239, 6.862, 20.88], [6.738, 6.861, 20.882], [1.491, 9.447, 21.981], [2.506, 8.17, 15.675], [9.149, 1.665, 14.238], [3.227, 1.727, 18.769], [4.995, 0.198, 20.395], [10.242, 3.05, 22.403], [8.491, 9.446, 21.981], [6.739, 3.051, 22.404], [1.493, 2.722, 20.591], [1.493, 4.196, 21.98], [8.47, 0.88, 17.852], [3.243, 3.05, 22.405], [5.573, 9.89, 14.812], [4.966, 5.97, 18.017], [6.74, 1.613, 20.88], [10.39, 6.866, 18.733], [6.142, 4.266, 18.039], [8.494, 4.196, 21.98], [5.739, 9.442, 18.687], [3.008, 6.649, 18.701], [5.014, 2.495, 17.919], [10.242, 1.609, 20.879], [4.992, 5.447, 20.394], [6.611, 7.085, 18.808], [5.039, 2.9, 15.99], [9.81, 2.683, 12.277], [4.994, 0.275, 17.443], [2.697, 0.667, 16.131], [8.37, 2.62, 16.878], [9.318, 6.443, 14.838], [3.371, 4.358, 15.517], [1.613, 2.579, 14.781], [2.012, 9.44, 17.996], [7.084, 4.364, 16.043]]}, "notes_on_the_results": {"known_limit": "Where our DFT code holds a lanthanide's 4f shell in the core, it uses pslibrary's PAW files with an added f projector. That projector was set by agreement with VASP, so a repeat in VASP isn't wholly independent. "}, "run_times": ["melt and quench of 2 cells with the learned potential PET-MAD, 64 runs (154 atoms): 1,901 to 5,498 s each on 4 vCPUs (AMD EPYC, Intel Xeon).", "r²SCAN relaxation in our DFT code, 128 runs (154 atoms): 103 to 530 s each on 16 vCPUs (AMD EPYC, Intel Xeon).", "HSE06 single point in our DFT code, 4 runs (154 atoms): 610 to 1,066 s each on 16 vCPUs (AMD EPYC, Intel Xeon)."]}